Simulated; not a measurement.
{"subject": "InGaZnO₄ with W on 6.25% of the In sites (7.7×10²⁰ cm⁻³)", "series": ["Dopants on 6.25% of the In sites of InGaZnO₄ (7.7×10²⁰ cm⁻³)", "W on In in InGaZnO₄"], "host": {"name": "InGaZnO₄", "space_group": "R3m", "conventional_vectors_ang": {"a": [-1.655, 2.867, 0.0], "b": [3.311, 0.0, 0.0], "c": [0.0, 0.0, -25.765]}, "about": "Its lattice was relaxed beforehand in our DFT code, with r²SCAN. It's a crystal with its Ga and Zn in separate layers. Real IGZO has those mixed, and in transistors is mostly amorphous.", "conduction_edge_at": "Γ", "valence_edge_at": "0.33 of the way from Γ to Z"}, "cell": {"about": "One neutral dopant in a periodic cell with the undoped lattice, so the dopants form an ordered array, all of them substitutional, with no pairs, clusters or compensating defects. It doesn't show whether so much can be dissolved, or how much of it would be active in a real sample. In particular, one neutral dopant can't form a negative DX centre by taking another's electron.", "formula": "Zn16In15Ga16O64W", "nearest_dopants_apart_ang": 11.5, "vectors_ang": [[-6.621, 3.823, 8.588], [6.621, 3.823, 8.588], [0.0, 7.646, -8.588]]}, "structure": {"method": "r²SCAN in VASP 6.6.1 (our patched build), on a k-mesh of 3×3×3, through Γ, with our own optimiser. PBEsol first relaxed 7 starts with no symmetry in a cell of 63 atoms: the dopant on its site, with its neighbours moved out or in, with a bond broken in either of two ways, and shaken. r²SCAN then relaxed the lowest few there, each with the symmetry that it nearly had, and the best once more with no symmetry and a bond stretched. That search was repeated in a cell of 28 atoms, where free electrons cost more, and its best form, if new, was tried too. The lowest, and up to five others that might be lower at this concentration, were then relaxed in this cell. A form with less symmetry is taken only if it's lower by about 0.03 eV. In r²SCAN, a dopant whose valence differs from the replaced atom's began with a moment, and unless one is given lost it, or was lower without it. A hybrid's own relaxation, which wasn't run, might trap a carrier that this leaves free.", "known_error": "The search can miss a lower form for a dopant with two or more spare electrons. ", "site": "In site, beside 6 O", "point_group": "3m", "keeps_the_site's_symmetry": true, "dopant's_move_ang": 0.02, "bonds_ang": ["O 2.084", "O 2.084", "O 2.084", "O 2.095", "O 2.095", "O 2.095"], "moment_bohr_magnetons": 2.39, "the_replaced_atom's_bonds_ang": ["O 2.185", "O 2.185", "O 2.185", "O 2.191", "O 2.191", "O 2.191"], "atoms_near_the_dopant_ang": ["W 0.000 0.000 0.000", "O 1.580 0.912 1.007", "O 0.000 -1.824 1.007", "O -1.580 0.912 1.007", "O 1.568 -0.905 -1.054", "O 0.000 1.810 -1.054", "O -1.568 -0.905 -1.054", "O 0.000 0.000 -3.117", "In 1.659 2.878 -0.028", "In -1.663 -2.876 -0.028", "In -1.659 2.878 -0.028", "In -3.322 -0.002 -0.028", "In 1.663 -2.876 -0.028", "In 3.322 -0.002 -0.028", "Zn 1.647 0.951 3.004", "Zn 0.000 -1.902 3.003", "Zn -1.647 0.951 3.003", "O 0.000 0.000 3.576", "Ga 1.646 -0.951 -3.051", "Ga 0.000 1.901 -3.051", "Ga -1.647 -0.951 -3.051", "O 3.298 -1.904 1.032", "O 0.000 3.809 1.032", "O -3.298 -1.904 1.032", "O 3.304 1.908 -1.080", "O 0.000 -3.816 -1.080", "O -3.305 1.908 -1.080"], "other_forms": [{"energy_over_it_eV": 0.79, "site": "In site, beside 6 O", "point_group": "3m", "keeps_the_site's_symmetry": true, "dopant's_move_ang": 0.05, "bonds_ang": ["O 2.012", "O 2.012", "O 2.012", "O 2.037", "O 2.037", "O 2.037"]}]}, "lattice_strain": {"method": "r²SCAN in VASP 6.6.1 (our patched build): the doped cell's stress, less the undoped cell's and corrected for the plane waves' cutoff and the forces left on its atoms, over the host's stiffness. This is the strain that would free the cell, to first order, averaged over the dopant's orientations. It includes the free carriers' own effect. The bands below are at the undoped lattice, and the gap's further change is the undoped host's under this strain, in r²SCAN.", "known_error": "Against measured lattices, for 17 dopants in Si, Ge, diamond, GaAs, GaSb and two oxides, the median error in the strain over the dopants' density was 0.25 Å³, or 9%, with every sign right, which passed our check. In those oxides, Nb's in SrTiO₃ was 1% too large, and Sn's in In₂O₃ 37% too small. It has no layered host. ", "mean_linear_strain_percent": 0.027, "by_axis_percent": {"across c": 0.054, "along c": -0.027}, "linear_strain_over_the_dopants'_density_ang3": 0.35, "gap's_further_change_eV": -0.002}, "bands": {"method": "Each method is a self-consistent run in VASP 6.6.1 (our patched build) on the structure above, with a Gaussian smearing of 0.08 eV and no spin–orbit coupling. Our own script unfolds its orbitals by projecting them on the host's Bloch states. A doped cell's band edge is where most of the weight of the host's edge state has gone, so the dopant's own states may lie in the gap beyond it. Where the dopant splits degenerate states, an edge or valley is the mean of those that fold onto one k-point of the cell. Changes are from the same cell with no dopant, and an edge's own shift is against the mean potential at the cores of the host's atoms beyond the dopant's neighbours. A share on an atom is that of the weight within all the atoms' spheres. Carriers count as free where over half of their orbital (or 35%, if that gives a whole number of them) lies on the host's few states nearest the edge, or nearly all on its nearest dozen, and the edge itself holds some. Two filled orbitals that share one such state evenly count as one. The plane waves reach 430 eV, with the PAW files Ga_d_GW, In_d_GW, O_GW, W_sv and Zn_GW. The undoped host's Fermi surface for that many carriers comes from fine k-meshes of its primitive cell, in the same method, at 0 K, and gives the rigid bands' values. The unfolded band's shift and slope at one pair of k-points then give the values with the dopant, and those with the same carriers in a uniform background in its place. Those points lie away from the array's Bragg planes, on HSE06's surface for the nearest of 0.5, 1, 2 or 3 carriers in the cell. An ordered array also slows an orbital just by mixing in the host's states that it folds nearby, as a random alloy wouldn't. So the slope is divided by that which the same mixture of up to 14 of the nearest would have in the rigid bands. The Fermi level and the edges keep the array's repulsion between those states, except among nearly level ones, whose mean is taken. The optical mass is ne²/ε₀ωp², with ωp unscreened, so a measured plasma edge lies lower by about √ε∞. It has no enhancement by phonons. None of these functionals has the carriers' dynamical screening, which narrows a real doped crystal's gap, and only the hybrid has part of their exchange. The absorption edge is the lowest vertical transition that the carriers don't block, whether or not it's allowed, with no excitons or band tails. The band that holds no carriers is taken to shift as its edge does. The array folds host states near the conduction edge onto each other, and the dopant's self-consistent potential mixes them. The scattering potential is the root-mean-square matrix element between those that first become nearly level, about 1.09 eV from the edge and 0.60 Å⁻¹ apart, times the cell's volume. Where a second band is nearly level at the same wavevector, the mean includes the element with it too, which may be zero by symmetry. In the Born approximation the rate of scattering between them goes as its square. It isn't a mobility, and says nothing of scattering between other states. It's left out where the dopant mixes them strongly with further levels. Levels are from the doped cell's valence edge, and their ranges are over the k-points that were run. The dopant's own are the states with over a quarter of their weight on it, within the energies that were looked at.", "known_error": "The masses missed our check against measured plasma energies: for 10 pairs of host and dopant, HSE06's median error was 32%, and the meta-GGAs' 19 to 34%. In HSE06, Mo in In₂O₃ got no mass, and counts as a miss. P in Ge was within 1%, Sn in In₂O₃ about 10% too light, C in GaAs 45% too heavy, and Nb in SrTiO₃ 65% too light. Two labs' masses for Al in ZnO themselves differ by a factor of 1.8. The rise of the absorption edge, or of the Fermi level over the valence edge, missed our check: for 10 donors in oxides and GaN, HSE06's was always above the measured one, by a median of 0.24 eV, or 82%, and the meta-GGAs' by 0.23 to 0.29 eV. It had the right order in 39 of the 41 pairs of one lab's samples that differ by over 0.05 eV. The gap's narrowing by carriers missed our check: for Si in β-Ga₂O₃ and Zn in GaAs, HSE06 gave only about 12% of that inferred from measurements, and the meta-GGAs about 5%. Which of a dopant's carriers are bound, and its own levels, weren't checked against measurements, and one dopant in a cell can't be a mixture of charge states. Mo on 6.25% of In₂O₃'s In sites has no free electrons here in HSE06, though measured Mo-doped films have 2 to 5×10²⁰ cm⁻³. In our tests on F in ZnO and Al in Si, a cutoff of 620 eV with finer grids moved the meta-GGAs' change of gap, Fermi level and mass by at most 1%. For Al in 54 atoms of Si, a finer k-mesh moved HSE06's by 3%, 1% and under 1%. The array's shape matters. For 147 dopants in two shapes of cell, scaled to one concentration, r²SCAN's change of gap differed by a median of 0.012 eV (28% of it), and for one in ten by over 0.04 eV, or more than its own size. Between two shapes of cell, for 120 donors and acceptors in r²SCAN, the dopant's effect on the Fermi level differed by a median of 0.006 eV (2% of its depth), and for one in ten by over 0.04 eV (9%). Its effect on the mass differed by under 4% of the mass for nine in ten. ", "r²SCAN, a meta-GGA": {"k_mesh": "3×3×3, through Γ", "spin": "It was started with a moment, and the array's moments are all parallel. An edge's level is the two spins' mean.", "outcome": "States that aren't host-like lie at the Fermi level and pin it, so each dopant gives about 0.54 free electrons to the host's conduction band, or 4.1×10²⁰ cm⁻³. That is our estimate of what the band holds once it has one Fermi level with those states, whose own levels are held fixed. The run's coarse k-mesh counts 0.57. It's more sensitive still to the dopant's bonds, which are r²SCAN's in every method. ", "moment_bohr_magnetons": {"cell": 2.38, "in_the_dopant's_sphere": 1.82, "in_its_neighbours'": 0.01}, "undoped_gap_eV": 1.746, "gap_change_eV": 0.008, "conduction_edge": {"shift_eV": 0.008, "weight_kept_percent": 91, "on_the_dopant_percent": 4.4, "split_in_the_majority_spin_between": [{"shift_eV": -0.019, "weight_percent": 91}, {"shift_eV": 0.425, "weight_percent": 8}], "minority_spin_over_majority_eV": 0.054}, "valence_edge": {"shift_eV": 0.0, "weight_kept_percent": 99, "on_the_dopant_percent": 0.0, "minority_spin_over_majority_eV": 0.001}, "free_electrons": {"with_the_dopant": {"fermi_level_above_the_conduction_edge_eV": 0.718, "fermi_level_above_the_valence_edge_eV": 2.472, "absorption_edge's_rise_eV": 0.727}, "undoped_with_rigid_bands": {"fermi_level_above_the_conduction_edge_eV": 0.719, "absorption_edge's_rise_eV": 0.721, "optical_mass_in_electron_masses": 0.341, "optical_mass_by_axis": {"across c": 0.342, "along c": 0.341}, "unscreened_plasma_energy_eV": 1.29, "states_at_the_fermi_level_per_eV_cm3": 1e+21}}, "scattering_potential_for_electrons_eV_ang3": 44.0, "energies_looked_at_eV": [-1.1, 5.3], "notes": ["We couldn't follow the unfolded band at the sampled k-points, where the dopant mixes strongly with it or another band crosses it, so it's given no mass, and its Fermi level takes the host's band as rigid beyond the edge."]}, "TASK, a meta-GGA made for band gaps": {"k_mesh": "3×3×3, through Γ", "spin": "It was started with a moment, and the array's moments are all parallel. An edge's level is the two spins' mean.", "outcome": "States that aren't host-like lie at the Fermi level and pin it, so each dopant gives about 0.25 free electrons to the host's conduction band, or 1.9×10²⁰ cm⁻³. That is our estimate of what the band holds once it has one Fermi level with those states, whose own levels are held fixed. The run's coarse k-mesh counts 0.17. It's more sensitive still to the dopant's bonds, which are r²SCAN's in every method. ", "moment_bohr_magnetons": {"cell": 2.82, "in_the_dopant's_sphere": 2.22, "in_its_neighbours'": -0.12}, "undoped_gap_eV": 2.672, "gap_change_eV": 0.011, "conduction_edge": {"shift_eV": 0.004, "weight_kept_percent": 81, "on_the_dopant_percent": 9.5, "split_in_the_majority_spin_between": [{"shift_eV": -0.046, "weight_percent": 81}, {"shift_eV": 0.289, "weight_percent": 18}], "minority_spin_over_majority_eV": 0.1}, "valence_edge": {"shift_eV": -0.007, "weight_kept_percent": 99, "on_the_dopant_percent": 0.0, "minority_spin_over_majority_eV": 0.001}, "free_electrons": {"with_the_dopant": {"fermi_level_above_the_conduction_edge_eV": 0.442, "fermi_level_above_the_valence_edge_eV": 3.126, "absorption_edge's_rise_eV": 0.454}, "undoped_with_rigid_bands": {"fermi_level_above_the_conduction_edge_eV": 0.41, "absorption_edge's_rise_eV": 0.411, "optical_mass_in_electron_masses": 0.325, "optical_mass_by_axis": {"across c": 0.325, "along c": 0.326}, "unscreened_plasma_energy_eV": 0.902, "states_at_the_fermi_level_per_eV_cm3": 7.7e+20}}, "conduction_band_at_the_level_that_0.5_electrons_for_each_dopant_would_reach": {"slope_over_the_undoped_band's": 0.96, "with_only_the_seven_nearest_put_down_to_the_array": 0.96, "with_the_array's_own_slowing": 0.94, "weight_kept_percent": 92, "on_the_dopant_percent": 5.6, "mostly_in_its_shell": "d", "on_the_replaced_atom_when_undoped_percent": 1.7}, "scattering_potential_for_electrons_eV_ang3": 70.0, "dopant's_own_levels": [{"shell": "d", "lies": "in the conduction band", "spin": "majority", "mean_eV": 3.04, "range_eV": [2.87, 3.12], "filled_percent": 94, "on_the_dopant_percent": 76}], "energies_looked_at_eV": [-1.1, 6.2], "notes": ["The sampled k-points lie too far beyond this Fermi surface to give a mass with the dopant."]}, "LAK, a meta-GGA made for gaps and bonding": {"k_mesh": "3×3×3, through Γ", "spin": "It was started with a moment, and the array's moments are all parallel. An edge's level is the two spins' mean.", "outcome": "The dopant mixes so strongly with the host's conduction band that its electrons are neither clearly free nor clearly bound, so they are given no number, Fermi level or mass.", "moment_bohr_magnetons": {"cell": 2.53, "in_the_dopant's_sphere": 1.96, "in_its_neighbours'": 0.02}, "undoped_gap_eV": 1.978, "gap_change_eV": 0.015, "conduction_edge": {"shift_eV": 0.013, "weight_kept_percent": 88, "on_the_dopant_percent": 6.1, "split_in_the_majority_spin_between": [{"shift_eV": -0.018, "weight_percent": 88}, {"shift_eV": 0.377, "weight_percent": 11}], "minority_spin_over_majority_eV": 0.063}, "valence_edge": {"shift_eV": -0.002, "weight_kept_percent": 99, "on_the_dopant_percent": 0.0, "minority_spin_over_majority_eV": 0.002}, "scattering_potential_for_electrons_eV_ang3": 51.0, "dopant's_own_levels": [{"shell": "d", "lies": "in the conduction band", "spin": "majority", "mean_eV": 2.49, "range_eV": [2.27, 2.59], "filled_percent": 85, "on_the_dopant_percent": 72}, {"shell": "d", "lies": "in the conduction band", "spin": "minority", "mean_eV": 5.27, "range_eV": [5.03, 5.95], "filled_percent": 0, "on_the_dopant_percent": 43}], "energies_looked_at_eV": [-1.1, 5.5]}, "no_result": {"HSE06": "It wasn't run in this cell."}}, "run_times": ["PBEsol relaxation of a doped cell in VASP, 14 runs (28 to 63 atoms): 123 to 1,116 s each on 8 vCPUs (AMD EPYC).", "r²SCAN relaxation of a doped cell in VASP, 14 runs (28 to 112 atoms): 1,792 to 8,885 s each on 32 vCPUs (AMD EPYC, Intel Xeon).", "r²SCAN relaxation of a doped cell in VASP, 2 runs (28 atoms): 1,122 to 1,354 s each on 16 vCPUs (AMD EPYC).", "r²SCAN relaxation of a doped cell in VASP (28 atoms): 633 s on 8 vCPUs (Intel Xeon).", "r²SCAN bands of the doped cell in VASP (112 atoms): 3,736 s on 32 vCPUs (AMD EPYC).", "r²SCAN bands of the undoped cell in VASP (112 atoms): 1,560 s on 32 vCPUs (AMD EPYC).", "TASK bands of the doped cell in VASP (112 atoms): 4,077 s on 32 vCPUs (AMD EPYC).", "TASK bands of the undoped cell in VASP (112 atoms): 2,640 s on 32 vCPUs (Intel Xeon).", "LAK bands of the doped cell in VASP (112 atoms): 3,203 s on 32 vCPUs (AMD EPYC).", "LAK bands of the undoped cell in VASP (112 atoms): 1,647 s on 32 vCPUs (AMD EPYC).", "r²SCAN stress of the doped cell in VASP (112 atoms): 5,056 s on 32 vCPUs (AMD EPYC).", "r²SCAN stress of the undoped cell in VASP (112 atoms): 1,818 s on 32 vCPUs (AMD EPYC)."]}